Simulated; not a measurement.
{"formula": "K3Er2YS6", "space_group": "C2/m", "property": "electric field gradients and quadrupole couplings", "method": {"name": "r²SCAN+rVV10", "program": "our DFT code", "known_error": "In our tests on 74 crystals, 83 quadrupole couplings of various elements lay typically 10% from the measured ones, and within 25% four times in five, though small ones can be far off."}, "notes": ["The gradients are for atoms at rest. Vzz is the tensor's principal value of largest size. A coupling is the size of eQVzz/h, for the isotope's tabulated quadrupole moment Q (Stone, IAEA, INDC(NDS)-0833, 2021). A site's number counts its element's sites in the structure's order.", "Any hyperfine field from the 4f moments of Er is left out.", "The remaining notes are on the crystal's structure and ground state.", "Er is calculated as trivalent, with its 4f electrons held in the core, so their moment and levels are left out. Its PAW file is pslibrary's, regenerated with an added f projector that was set by agreement with VASP.", "The gap in r²SCAN+rVV10 is usually too narrow, but the 4f levels that are left out, above all Pr's and Tb's, can really lie inside a wide gap, and make the real one narrower still."], "values": {"sites": {"K1": {"Vzz_1e21_V_per_m2": -1.97, "asymmetry": 0.01, "Vzz_axis": "at 44° to its shortest bond (to S)", "isotope": "39K", "quadrupole_coupling_size_MHz": 2.88, "highest_NQR_line_MHz": 1.44}, "K2": {"Vzz_1e21_V_per_m2": -1.97, "asymmetry": 0.01, "Vzz_axis": "at 46° to its shortest bond (to S)", "isotope": "39K", "quadrupole_coupling_size_MHz": 2.87, "highest_NQR_line_MHz": 1.43}, "Er": {"Vzz_1e21_V_per_m2": null}, "Y": {"Vzz_1e21_V_per_m2": 2.08, "asymmetry": 0.01}, "S1": {"Vzz_1e21_V_per_m2": -0.096, "asymmetry": 0.7, "isotope": "33S", "quadrupole_coupling_size_MHz": 0.162, "highest_NQR_line_MHz": 0.087}, "S2": {"Vzz_1e21_V_per_m2": -0.098, "asymmetry": 0.51, "isotope": "33S", "quadrupole_coupling_size_MHz": 0.165, "highest_NQR_line_MHz": 0.086}}}, "structure": {"cell": {"a": 6.916, "b": 11.981, "c": 7.62, "beta": 107.62}, "sites": [["K", "2a", 0, 0, 0], ["K", "4g", 0, 0.3338, 0], ["Er", "4h", 0, 0.1667, 0.5], ["Y", "2d", 0, 0.5, 0.5], ["S", "4i", 0.2316, 0, 0.7029], ["S", "8j", 0.2357, 0.332, 0.7031]], "relaxed_in": "r²SCAN+rVV10", "starting_structure": "a calculated one from the Alexandria database"}, "ground_state": {"method": "r²SCAN+rVV10", "program": "our DFT code", "energy_above_hull_meV_per_atom": 0, "magnetic_order_without_4f_moments": "none"}, "notes_on_the_results": {"notes": ["In 10²¹ V/m², Vzz comes out as +3.64 (asymmetry 0.01) at Er. That isn't given as a value, since the 4f electrons are frozen as a round shell, which leaves out their own gradient."]}, "run_times": {"this_property": ["Our DFT code, r²SCAN+rVV10 single point with electric field gradients (12 atoms, 180 k-points): 13 s on 16 vCPUs (Intel Xeon)."]}}